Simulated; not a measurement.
{"formula": "Cu2PuO2(PO4)2", "space_group": "C2/m", "property": "relaxed structure and formation energy", "method": {"name": "r²SCAN", "program": "dft", "known_error": "On compounds of Pa to Cm in our tests, with or without rVV10, it missed over 50 measured formation enthalpies by 0.07 to 0.08 eV per atom and 147 volumes by 2.2% on average."}, "notes": ["A learned potential took the relaxation's first steps, and DFT finished it. No distortion of lower symmetry was looked for, except any that an order of spins or orbitals brings, so the crystal may be unstable against one.", "The values with spin–orbit coupling rest on a further run, with no atom moved and the spins started along c. All the others leave it out. With Pa to Cm we haven't tested the coupling's effect on the formation energy against measurement, and it can differ much between functionals and between programs.", "The hull is built from a list of measured and predicted phases of these elements, in the same method. Most of those were relaxed by a learned potential and then loosely by DFT, which in a few left the potential's cell as it was.", "In our tests the cohesive energies of 22 transition metals missed by 0.4 eV per atom on average, and a compound carries its elements' errors in proportion.", "In our tests the cohesive energies of Th to Cm missed by up to 1 eV per atom.", "The density takes Pu's mass number as 244.", "A label such as O1 counts that element's sites, in the structure's order.", "Our list of phases has no other structure of this formula, so none was compared.", "A partly filled 5f shell has several states in r²SCAN, and a calculation can end in one that is up to 0.1 eV per atom above the lowest, with another gap and another ranking of the magnetic orders.", "The moments on plutonium are the spins alone, without the orbital moment, which opposes the spin and is usually as large or larger. The real moments on plutonium, and their order, may be quite different, or they may vanish.", "Plutonium has no stable isotope, so this crystal is radioactive.", "Its gap is called direct or indirect in the zone of the magnetic cell, which is twice as large as the crystal's primitive cell and folds its bands. r²SCAN puts the filled 5f levels of plutonium too high and the empty ones too low, so the real gap may be much wider than r²SCAN's, as it was by 1.5 to 2 eV in our tests of three dioxides.", "r²SCAN can choose the wrong magnetic order, or give one to a crystal that really has none."], "structure": {"cell": {"a": 14.092, "b": 5.779, "c": 5.021, "beta": 106.24}, "sites": [["Cu", "4e", 0.25, 0.25, 0], ["Pu", "2c", 0, 0, 0.5], ["P", "4i", 0.3484, 0, 0.5768], ["O", "4i", 0.0862, 0, 0.8307], ["O", "4i", 0.2794, 0, 0.2711], ["O", "4i", 0.2793, 0, 0.773], ["O", "8j", 0.0909, 0.2807, 0.3713]], "relaxed_in": "r²SCAN", "before_relaxation": {"source": "a guess, made by putting other elements into another crystal's structure, and relaxing or resizing it with learned potentials", "space_group": "C2/m", "cell": {"a": 14.105, "b": 5.747, "c": 5.019, "beta": 106.29}, "sites": [["Cu", "4e", 0.25, 0.25, 0], ["Pu", "2c", 0, 0, 0.5], ["P", "4i", 0.3489, 0, 0.5767], ["O", "4i", 0.0866, 0, 0.8369], ["O", "4i", 0.28, 0, 0.2717], ["O", "4i", 0.2805, 0, 0.773], ["O", "8j", 0.091, 0.2799, 0.3735]]}}, "values": {"formation_energy_eV_per_atom": -2.087, "energy_above_hull_meV_per_atom": 0, "cohesive_energy_eV_per_atom": 5.17, "band_gap_eV": 1.54, "gap_is_direct": false, "least_direct_gap_eV": 1.72, "density_g_per_cm3": 5.02, "volume_Å3_per_atom": 13.08, "magnetic_order": "antiferromagnetic", "kind_of_order_is_decided_in_this_method": true, "net_moment_μB_per_formula_unit": 0.0, "formation_energy_with_spin_orbit_eV_per_atom": -2.109, "band_gap_with_spin_orbit_eV": 1.52, "dimensions_of_bonding": 3, "is_polar": false, "nearest_neighbours_Å": {"P–O": 1.51, "Pu–O": 1.76, "Cu–O": 1.95}, "neighbours": {"Cu": "6 O (4 at 1.95 and 2 at 2.65 Å) [CuO₄ square, angles 80 to 100°]", "Pu": "6 O (2 at 1.76 and 4 at 2.27 Å, the nearest two 180° apart) [PuO₆ octahedron, uneven bonds]", "P": "4 O (2 at 1.51 and 2 at 1.57 Å)", "O1": "1 Pu at 1.76 Å and 2 Cu at 2.65 Å", "O2 and O3": "1 P at 1.57 Å and 2 Cu at 1.95 Å", "O4": "1 P at 1.51 Å and 1 Pu at 2.27 Å"}, "shortest_distances_of_other_pairs_Å": {"Cu–Cu": 2.89, "Cu–Pu": 3.98}, "lowest_mixture_of_other_formulas": [{"formula": "PuO(PO4)", "space_group": "P-1", "share_of_atoms": 0.467, "formation_energy_eV_per_atom": -2.793, "structure_is_by_analogy": true}, {"formula": "Cu3(PO4)2", "space_group": "P-1", "share_of_atoms": 0.433, "formation_energy_eV_per_atom": -1.667, "structure_is_from": "the Materials Project"}, {"formula": "Cu3O4", "space_group": "P2_1/c", "share_of_atoms": 0.078, "formation_energy_eV_per_atom": -0.668, "structure_is_by_analogy": true}, {"formula": "O2", "space_group": "C2/m", "share_of_atoms": 0.022, "formation_energy_eV_per_atom": -0.028, "structure_is_from": "the Materials Project"}], "energy_above_that_mixture_meV_per_atom": -9}, "notes_on_the_results": {"notes": ["Through its 6 O, Cu shares faces with 2 Cu, and corners with 2 Pu and 4 P. Through its 6 O, Pu shares corners with 4 Cu and 4 P. Through its 4 O, P shares corners with 4 Cu and 2 Pu.", "The formation energy is relative to fcc Cu, distorted δ-Pu (not its usual form, antiferromagnetic in r²SCAN, unlike the real metal), black P (measured enthalpies usually start from red P or else from white P, which lies higher) and O₂ molecules.", "The relaxed crystal is itself among the listed phases, one built by analogy with a form of Cu₂UP₂O₁₀."]}, "run_times": {"relaxation_and_ground_state": ["The learned potential PET-OMat, first guess at the structure, which DFT may not use (15 atoms): 15 s on 4 vCPUs (Intel Xeon).", "r²SCAN single point, 9 runs (15 atoms): from 24 s (48 k-points, light settings) to 65 s (60 k-points, spin-polarised, light settings) on 4 vCPUs (Intel Xeon), summing to 8.2 min.", "r²SCAN single point, 22 runs (spin-polarised): from 16 s (15 atoms, 48 k-points, light settings) to 1.9 min (30 atoms, 120 k-points) on 16 vCPUs, summing to 16 min.", "r²SCAN relaxation, 2 runs (spin-polarised): 75 s (15 atoms, 96 k-points, 10 steps) and 2.5 min (30 atoms, 30 k-points, 7 steps) on 16 vCPUs (AMD EPYC).", "r²SCAN single point with band energies, 3 runs (30 atoms, spin-polarised): from 48 s (25 k-points, bands at 11 k-points) to 4.7 min (120 k-points, bands at 55 k-points) on 16 vCPUs, summing to 9.0 min.", "r²SCAN+SOC single point with band energies (30 atoms, 25 k-points, bands at 11 k-points): 7.7 min on 16 vCPUs (Intel Xeon).", "Together these used 10 vCPU-hours."]}}